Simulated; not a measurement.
{"formula": "Sn2O(C4O4)·H2O", "space_group": "C2/m", "property": "large polarons", "method": {"name": "r²SCAN+rVV10, by Fröhlich's model and Feynman's solution of it, from the band masses, the Born charges and the vibrations at Γ, with the response to a field in r²SCAN", "program": "dft", "known_error": "In our tests on six simple semiconductors and halides, the electrons' coupling lay within 20% of the value that follows from measurements in five (listed by Devreese, arXiv:cond-mat/0004497) and was half of it in CuCl (whose measured phonon we took from memory), and holes, edges of d or f bands and compounds of Pb, Bi or Po weren't tested."}, "notes": ["Spin–orbit coupling is left out. Where an edge is made of the levels of Sn, other than s levels, it can change that carrier's mass severalfold, and the other values change with the mass.", "Masses are in electron masses, at the polar phonons' energy from each band edge, and α is the Fröhlich coupling. The model leaves out short-range forces, which can trap a carrier whatever its α.", "Here k is in the reciprocal vectors of the cell that is given.", "The remaining notes are on the crystal's structure and ground state.", "The gap in r²SCAN+rVV10 is typically 20 to 30% too narrow, by our tests."], "structure": {"cell": {"a": 12.431, "b": 7.805, "c": 8.211, "beta": 120.61}, "sites": [["Sn", "4g", 0, 0.2129, 0], ["Sn", "4i", 0.3091, 0, 0.1587], ["H", "8j", 0.1193, 0.3966, 0.46], ["C", "8j", 0.1163, 0.0936, 0.4726], ["C", "8j", 0.1834, 0.0935, 0.6798], ["O", "4i", 0.1179, 0, 0.0463], ["O", "4i", 0.3448, 0, 0.4594], ["O", "8j", 0.0755, 0.2088, 0.3491], ["O", "8j", 0.2264, 0.2039, 0.8085]], "relaxed_in": "r²SCAN+rVV10", "starting_structure": "a measured one from the Crystallography Open Database"}, "values": {"electron_frohlich_coupling": null, "electron_polaron_binding_meV": null, "electron_polaron_mass_m_e": null, "hole_frohlich_coupling": 3.05, "hole_polaron_binding_meV": 126, "hole_polaron_mass_m_e": 1.5, "mean_longitudinal_polar_phonon_meV": 40}, "ground_state": {"method": "r²SCAN+rVV10", "program": "dft", "energy_above_hull_meV_per_atom": 324, "magnetic_order": "none"}, "notes_on_the_results": {"notes": ["ε∞ is 4.18 and ε₀ is 14.8, and 1/ε∞ − 1/ε₀, as a mean over directions, is 0.167. The longitudinal polar modes that screen most lie between 17 and 197 meV. One mean stands for them only roughly.", "Electrons, at the zone-boundary point k = (0.5, 0.5, 0): the conductivity mass is 2.1, and α uses ⟨√m⟩² = 3.1. Summed over the polar modes, α is 5.98, and with a mean phonon of 40 meV the length √(ħ/2mω) is 5.6 Å. The polaron is bound by 266 meV, and its mass is 52. With the band's anisotropy, the coupling is taken to add to the polaron's mass as α = 7.71 would in a round band. By direction and band, the masses run from about 1.0 to 20 or more, so one mass stands for them only roughly. The polaron's binding and mass are unsure, since so strongly coupled a carrier may well trap itself and hop, which a large polaron's model doesn't describe. None of these numbers for the electrons counts as a value, since in r²SCAN+rVV10 another valley at the zone-boundary point k = (0, 0, 0.5), or a flat stretch of the band, lies within 0.05 eV of their edge, and the model leaves that out.", "Holes, at a point near k = (0.42, 0, 0.1): the conductivity mass is 0.75, and α uses ⟨√m⟩² = 0.80. Summed over the polar modes, α is 3.05, and with a mean phonon of 40 meV the length √(ħ/2mω) is 11.0 Å. The polaron is bound by 126 meV, and its mass is 1.5."]}, "run_times": {"this_property": ["r²SCAN+rVV10 finite-difference Γ-point phonons with their ground state (28 atoms, 48 k-points): 2.4 min on 16 vCPUs (AMD EPYC).", "r²SCAN DFPT permittivity and Born charges with their ground state (28 atoms, 48 k-points, further k-points of its own for the field's response): 30 s on 16 vCPUs (Intel Xeon).", "r²SCAN+rVV10 single point with band energies, 5 runs (28 atoms, 3×3×3 k-mesh): from 8 s (bands at 24 k-points) to 20 s (bands at 197 k-points) on 16 vCPUs (Intel Xeon), summing to 67 s.", "r²SCAN+rVV10 single point with band energies (28 atoms, 3×3×3 k-mesh, bands at 1 k-point): 15 s on 4 vCPUs (Intel Xeon).", "Together these used 66 vCPU-minutes."]}}